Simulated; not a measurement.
{"formula": "GaSe", "space_group": "C2/m", "property": "point defect", "of": {"defect": "N on Se's site", "site": ["Se", "4i", 0.3438, 0, 0.3202]}, "method": {"name": "r²SCAN+rVV10 supercell at one k-point, searched from several starting structures in PBEsol, corrected for its size, and set against HSE06's band edges", "program": "VASP 6.6.1, with our DFT code for the band edges and the permittivity, and pydefect 0.10.1 for the correction", "known_error": "Twenty-four acceptors' levels were 0.26 eV from measured ones on average, and mostly too deep; formation energies were 0.5 eV off for Schottky and Frenkel pairs, nearly all in halides, and a like calculation of neutral oxygen vacancies was 0.8 eV off."}, "notes": ["N₂ is taken as no richer than at 1000 K and 1 bar, and all else is at 0 K.", "The remaining notes are on the crystal's structure and ground state.", "The gap in r²SCAN+rVV10 is typically 20 to 30% too narrow, by our tests."], "caution": "Some of these results are doubtful; see the notes after them.", "structure": {"cell": {"a": 16.601, "b": 3.757, "c": 9.818, "beta": 104.74}, "sites": [["Ga", "4i", 0.0665, 0, 0.0876], ["Ga", "4i", 0.2539, 0, 0.699], ["Ga", "4i", 0.3623, 0, 0.5754], ["Se", "4i", 0.0441, 0, 0.3296], ["Se", "4i", 0.3438, 0, 0.3202], ["Se", "4i", 0.3423, 0, 0.9418]], "relaxed_in": "r²SCAN+rVV10", "starting_structure": "a calculated one from the Alexandria database"}, "values": {"host_band_gap_eV": 2.15, "stable_charges": [0, -1], "transition_levels": [{"charges": "0/-1", "above_valence_band_eV": 0.59, "below_conduction_band_eV": 1.56}], "formation_energy_with_fermi_level_at_valence_band_top_eV": {"+1": 2.62, "0": 2.19, "-1": 2.78}, "formation_energy_with_fermi_level_in_mid_gap_eV": 1.7, "growth_for_these_energies": {"favours_the_defect": "most", "chemical_potentials_from_elements_at_0_K_eV": {"N": -1.43, "Se": -1.32}, "in_equilibrium_with": ["solid GaN from the Materials Project"]}, "unpaired_electrons": {"0": 1, "-1": 0}, "capture_of_a_carrier": {"charge_before": 0, "captures": "electron", "zero_phonon_line_eV": 1.56, "relaxation_energy_eV": 0.28, "mean_phonon_energy_meV": 28, "huang_rhys_factor": 9.9, "classical_barrier_to_nonradiative_capture_eV": 1.47, "emission_peak_if_radiative_eV": 1.28, "emission_width_at_300_K_eV": 0.3}}, "ground_state": {"method": "r²SCAN+rVV10", "program": "our DFT code", "energy_above_hull_meV_per_atom": 17, "magnetic_order": "none"}, "notes_on_the_results": {"notes": ["Charges from +1 to −1 were calculated, in a supercell of 48 atoms whose images lie 10.0 Å apart. There, at one mean-value k-point, away from Γ, VASP relaxed twelve defect structures with PBEsol, and then, with r²SCAN+rVV10, the best at each charge that the defect held. A relaxation stops, often at its first step in the second functional, once it is predicted to gain under 4 meV more in the first or 8 meV in the second, and that gain is counted. One that runs out of steps may have up to 50 meV left. The size correction (after Kumagai and Oba) uses a static permittivity of 6.2 to 11.2 by axis. Of three sites it is on the one that is lowest at a charge of −1, by 0.08 and 0.11 eV in PBEsol. Its other charges were started only there, and on another site its levels may differ.", "Aligned by the mean electrostatic potential, HSE06's valence-band top lies 0.21 eV below r²SCAN+rVV10's, and its conduction-band bottom 0.27 eV above r²SCAN+rVV10's, whose gap is 1.68 eV with the supercell's settings. Unless it is said below, a deep level stays put while those edges move, so its depth changes by that edge's shift.", "No positive state was found to be stable in the gap (though the crossing (+1/0) lies only 0.43 eV inside the valence band).", "At a charge of −1, it has 3 Ga at 1.92 Å, where Se had 3 Ga at 2.45 Å, and lies 0.6 Å off the site. At a charge of 0, with one unpaired electron and 51% of the atoms' spin on one N, it has 3 Ga at 1.93 Å, where Se had 3 Ga at 2.45 Å, and lies 0.8 Å off the site.", "At a charge of 0 the defect can capture an electron from the conduction-band bottom, which frees 1.56 eV. The atoms then move, by 2.1 amu^½ Å in mass-weighted distance, and give 0.28 eV to phonons, so the emission peaks at 1.28 eV. Of that relaxation, 0.08 eV is the correction for the cell's size, mostly for the ions' polarisation beyond it. The motion and its forces are only those within the cell. By the forces that set off that motion, the phonons' mean energy is 28 meV, and so the Huang–Rhys factor is 9.9. That makes the band 0.21 eV wide at half its height in the cold, and 0.30 eV at 300 K. The two states' parabolas cross 1.5 eV up, which is the classical barrier to capture without light. Any error in HSE06's gap passes into these energies. Stiff modes rule the phonons' mean energy, so the Huang–Rhys factor is a lower bound. In our tests in GaN, this method's emission peaks were 0.15 to 0.9 eV too low.", "At a charge of +1, where it isn't stable, the last carriers may be the band's own, which only so small a cell holds near the defect. Only the nearest neighbours are listed, so longer bonds may be left out.", "The remaining notes are on the crystal's structure and ground state.", "The crystal lies 17 meV per atom above another structure of this formula, a measured one (COD 2105478) in space group P-6m2."]}, "run_times": {"this_property": ["Our DFT code, r²SCAN single point, 2 runs (12 atoms): 20 s (36 k-points) and 36 s (144 k-points) on 4 vCPUs (AMD EPYC).", "Our DFT code, r²SCAN single point with band energies (12 atoms, 36 k-points, bands at 61 k-points): 8 s on 16 vCPUs (AMD EPYC).", "Our DFT code, r²SCAN single point with band energies (12 atoms, 36 k-points, bands at 5 k-points): 16 s on 4 vCPUs (AMD EPYC).", "Our DFT code, HSE06 single point with band energies (12 atoms, 36 k-points, bands at 3 k-points): 1.9 min on 16 vCPUs (Intel Xeon).", "Our DFT code, r²SCAN single point with band energies (12 atoms, 60 k-points, bands at 4 k-points): 12 s on 4 vCPUs (Intel Xeon).", "Our DFT code, r²SCAN DFPT Γ-point phonons, permittivity and Born charges with their ground state (12 atoms, 60 k-points, further k-points of its own for the field's response): 95 s on 16 vCPUs (Intel Xeon).", "pydefect, finite-size charge corrections, 14 runs: 2 s each on 4 vCPUs (Intel Xeon), summing to 28 s.", "Its runs, timed or not, include those on the perfect crystal, and any on an element, but not those behind its hull of competing phases."]}}